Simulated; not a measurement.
{"step": "Ti(CH3)2Cp2* → Ti(CH3)2(Cp)* + (Cp)*", "abbreviations": {"Cp": "cyclopentadienyl, C5H5"}, "face": "C54-TiSi₂(111)", "about": "Part of a network of reactions for the thermal atomic layer deposition of TiSi2 on itself. The slab was cut from the crystal at rev-vdW-DF2's lattice (a = 4.805, b = 8.267, c = 8.541 Å), and is 6.9 Å thick, with its lowest 42% of atoms held and Si outermost. In rev-vdW-DF2 it had the lowest surface energy of 26 endings of 9 low-index faces that aren't polar, each in its smallest cell, at chemical potentials midway between those of the film's equilibria with its two neighbouring solids. In rev-vdW-DF2's tests of this slab with Cl, CO and an adatom, a finer k-mesh than the energies' moved an energy of adsorption by up to 0.01 eV (1.1%), a wider cell (where the site was the same) by 0.006 eV (0.5%), and more held layers by 0.04 eV (3.5%), where the percentages are of those energies' mean size. The film is taken to be this form of the crystal, though it may grow in another, or be amorphous.", "method": "Plane-wave PAW DFT in our DFT code. rev-vdW-DF2 made the structures and vibrations, from starts that learned potentials proposed, and r²SCAN+rVV10, optB88-vdW and RPBE are single points on those structures. optB88-vdW is close kin to rev-vdW-DF2, so their agreement shows little, and RPBE has no dispersion, so it binds large fragments too weakly. A star marks what is adsorbed. Each fragment is alone in its cell on a clean face, where a film that grows is crowded and rough. Energies are electronic, with no zero-point energy unless they say so. The slab is Ti32Si64, with its lowest 40 atoms held, in a cell of 1.82 nm² by 27.5 Å, with a dipole correction. Its k-mesh is 2×2 shifted for structures and 2×2 shifted for energies, which are extrapolated from a Gaussian smearing of 0.2 eV. Each energy had a search for lower electronic states. rev-vdW-DF2's also tested for a magnet, and the other methods have spin only where it found one. Wavenumbers are with the slab held still, so by the reduced mass the stretch of a bond to one of its atoms is too low, by up to about half where that atom is much the lighter. Reactants and products are each at their lowest found, and apart, from runs that aren't among those timed here. For a metal complex that any cycle doses, a whole silane, H2, O2, O3 and N2O, that is only among the forms in which it lands from the gas. Free molecules and solids were relaxed in rev-vdW-DF2 too, in cells and meshes of their own, and each method has one cutoff for them and the slab. Atoms count as bonded within 1.22 times the sum of their covalent radii plus 0.1 Å, and hollows of different stacking aren't told apart.", "search": "The learned potential PET-MAD began 32 scans, and refined the lowest, which it also tried at 24 other places. Another learned potential climbed from 32 copies of the lowest tops. DFT tried 1 of the lowest paths, and a lower one may exist. Moves between sites and conformers are taken to be faster than the step. One calculator jumped between all these structures, which is the likely cause of any warning on its trajectory's energy.", "known_errors": ["Against 15 barriers of small molecules on Ru, Rh, Ir and NiAl, derived from measurements (three are those of functionals that match molecular beams, one of them RPBE), the mean absolute error was 0.41 eV (46% of the mean size) in rev-vdW-DF2, 0.50 (55%) in r²SCAN+rVV10, 0.35 (39%) in optB88-vdW and 0.16 (18%) in RPBE. On average rev-vdW-DF2 put the 7 from the gas 0.56 eV (77%) too low, the 5 splittings on the surface 0.29 eV (31%) too low and the 3 recombinations 0.28 eV (22%) too high. In rev-vdW-DF2, 29 differences between them of over 0.2 eV (0.87 on average) were 58% off, and 86% had the right sign. So rev-vdW-DF2 missed our pass mark (0.2 eV and 25%, with differences under 50% off and 85% right in sign). RPBE met it. Trends between faces are barely tested. No measured case had a halogen, a precursor or a large ligand, or was on Mo or a silicide.", "In all 26 whole reactions that were checked against tabulated enthalpies (of metal halides, carbonyls and RuO₄), all four methods put the way from the gaseous precursor to the film too far uphill, by a mean 1.6 to 1.9 eV a molecule (47% to 57% of the mean size). Their spread doesn't show this error, and how it's shared among the steps is unknown.", "A random 162 steps were searched again on PET-MAD alone, about three times as hard and from another seed. In rev-vdW-DF2 its top was over 0.1 eV lower (about 14% of a typical barrier) in 24, and that much higher in 11. Only 10 of the lower ones were converged saddles that lead to the products, and those were at most 0.5 eV lower.", "As a test of the program alone, VASP made r²SCAN+rVV10 single points on the same structures for 1099 steps of smaller fragments without spin. Its barriers differed from our DFT code's by a mean 0.004 eV (0.6% of their mean size), and by at most 0.03."], "outcome": "The top is a saddle that was converged on DFT's forces, with a negative curvature along its mode. DFT relaxations from its two sides gave the structures before and after it. Those could stop at 0.05 eV/Å, so either may be a shelf and no true minimum. It's the highest point of a path of several stages, not all of which DFT followed.", "top_above_the_reactants_eV": {"rev-vdW-DF2": 1.14, "r²SCAN+rVV10": 1.2, "optB88-vdW": 1.14, "RPBE": 1.54, "range": "0.40 eV, 32% of their mean size (0.06 eV without RPBE)"}, "top_above_the_free_molecule_eV": {"rev-vdW-DF2": 0.47, "r²SCAN+rVV10": 0.5, "optB88-vdW": 0.33, "RPBE": 1.91, "range": "1.58 eV, 197% of their mean size (0.17 eV without RPBE)", "signs": "agree"}, "reaction_energy_eV": {"rev-vdW-DF2": -0.08, "r²SCAN+rVV10": 0.04, "optB88-vdW": -0.05, "RPBE": 0.34, "range": "0.42 eV, 329% of their mean size (0.12 eV without RPBE)", "signs": "differ"}, "rates": {"about": "By transition-state theory, at kT/h over the highest in free energy of the top and the two sides, with no tunnelling, diffusion or count of equivalent paths. Where two fragments meet, a constant is per site, and is to be multiplied by both coverages. The adsorbate's atoms vibrate harmonically on a rigid slab, with imaginary modes and those under 50 cm⁻¹ raised to that, which understates the entropy of what is loosely bound.", "°C": [200, 300, 400], "forward": {"rev-vdW-DF2_zero_point_change_to_the_top_eV": -0.11, "rev-vdW-DF2_prefactor_over_the_top_at_300_°C_per_s": "6.4e+12", "log10_rate_constant_per_s": {"rev-vdW-DF2": [1.8, 3.8, 5.2], "r²SCAN+rVV10": [1.1, 3.2, 4.7], "optB88-vdW": [1.8, 3.8, 5.2], "RPBE": [-2.5, 0.2, 2.2], "range": [4.3, 3.6, 3.0], "range_without_RPBE": [0.7, 0.6, 0.5]}}, "backward": {"rev-vdW-DF2_zero_point_change_to_the_top_eV": -0.1, "rev-vdW-DF2_prefactor_over_the_top_at_300_°C_per_s": "8.7e+12", "log10_rate_constant_per_s": {"rev-vdW-DF2": [0.9, 3.1, 4.6], "r²SCAN+rVV10": [1.4, 3.5, 5.0], "optB88-vdW": [1.2, 3.4, 4.8], "RPBE": [1.1, 3.2, 4.7], "range": [0.5, 0.4, 0.4], "range_without_RPBE": [0.5, 0.4, 0.4]}}, "from_the_gas": {"about": "Of an ideal gas that is trapped at every collision, and then either leaves or takes this step, on 15 sites a nm².", "collisions_per_site_and_s_at_10_Pa": [5600.0, 5100.0, 4700.0], "log10_chance_per_collision": {"rev-vdW-DF2": [-9.0, -8.1, -7.4], "r²SCAN+rVV10": [-9.3, -8.4, -7.6], "optB88-vdW": [-7.5, -6.9, -6.4], "RPBE": [-24.3, -20.7, -18.2], "range": [16.8, 13.8, 11.8], "range_without_RPBE": [1.8, 1.5, 1.2]}}}, "in_rev-vdW-DF2": {"apart": {"Ti(CH3)2Cp2*": "no bond to the slab", "Ti(CH3)2(Cp)*": "Ti to 2 Si and 1 Ti; C to 1 Si", "(Cp)*": "C to 1 Ti (×5)"}, "along_the_path": {"before": {"eV_against_the_top_on_the_structures_mesh": -0.09, "parting_Ti1–C20_Å": 2.38, "bonded": "Ti to 1 Si; C to 1 Si"}, "top": {"eV_against_the_top_on_the_structures_mesh": 0.0, "parting_Ti1–C20_Å": 2.98, "bonded": "Ti to 1 Si; C to 1 Si"}, "after": {"eV_against_the_top_on_the_structures_mesh": -0.35, "parting_Ti1–C20_Å": 5.39, "bonded": "Ti to 2 Si; C to 1 Si"}}, "at_the_top": {"bonds_to_the_slab_Å": {"Ti1–Si(s)": [2.76], "C22–Si(s)": [2.06]}, "own_bonds_Å": {"Ti1–C2": 2.1, "Ti1–C6": 2.1, "Ti1–C10": 2.35, "Ti1–C12": 2.35, "C10–C12": 1.42, "Ti1–C14": 2.39, "C12–C14": 1.42, "Ti1–C16": 2.4, "C14–C16": 1.42, "Ti1–C18": 2.38, "C10–C18": 1.42, "C16–C18": 1.42, "C20–C22": 1.48, "C22–C24": 1.46, "C24–C26": 1.38, "C20–C28": 1.38, "C26–C28": 1.43}, "bader_charge_e": -0.21, "bader_charges_e": {"Ti1": 1.68, "C2": -0.42, "C6": -0.42, "C10": -0.13, "C12": -0.12, "C14": -0.13, "C16": -0.15, "C18": -0.14, "C20": -0.14, "C22": -0.48, "C24": -0.06, "C26": -0.04, "C28": -0.04}, "work_function_eV": {"clean": 4.68, "with_it": 4.18}, "largest_move_of_a_slab_atom_Å": 0.16, "wavenumbers_cm-1": "59i 33 44 55 59 71 85 110 128 141 157 163 192 205 213 218 252 265 275 298 356 437 472 485 504 543 556 575 596 597 603 678 731 796 800 807 809 817 830 833 864 889 896 900 915 945 1008 1008 1011 1046 1055 1057 1065 1080 1098 1101 1128 1173 1251 1277 1349 1363 1363 1364 1367 1375 1380 1389 1428 1432 1488 2723 2882 2886 2977 2990 3009 3031 3091 3108 3109 3117 3122 3130 3145 3154 3164", "structure_Å": "Ti1 0.00 0.00 2.83; C2 -0.39 2.05 2.60; H3 0.44 2.38 1.94; H4 -1.35 2.30 2.12; H5 -0.32 2.58 3.56; C6 1.72 0.38 3.98; H7 1.52 1.07 4.81; H8 2.25 -0.51 4.35; H9 2.38 0.91 3.25; C10 -0.90 -0.62 4.91; H11 -0.36 -0.37 5.82; C12 -1.86 0.20 4.25; H13 -2.18 1.19 4.57; C14 -2.32 -0.49 3.11; H15 -3.02 -0.11 2.36; C16 -1.65 -1.73 3.04; H17 -1.77 -2.49 2.27; C18 -0.77 -1.81 4.16; H19 -0.09 -2.63 4.38; C20 1.74 -2.29 2.03; H21 0.74 -2.52 1.65; C22 2.69 -1.36 1.39; H23 2.39 -0.29 1.25; C24 3.95 -1.54 2.12; H25 4.84 -0.95 1.95; C26 3.78 -2.56 3.03; H27 4.56 -2.96 3.69; C28 2.43 -3.03 2.96; H29 2.03 -3.88 3.52; Si(s) -0.24 -0.40 0.11; Si(s) 2.87 -2.21 -0.48"}}, "notes": ["Ti(CH3)2Cp2* is taken as it lands from the gas, with no full bond from its Ti to the slab. A form with one may be much lower, and may be the one in which it lands on another face.", "Whatever has over nine atoms other than H is in a wider cell than the rest. Each energy is taken against its own cell's clean slab.", "In RPBE the reactant lies above the free molecule at this structure, so that method's rates here mean little."], "notes_on_the_results": {"doubts": ["(Cp)* moves an atom of the slab by 1.39 Å, so it doesn't simply lie on the face as that was cut."]}, "run_times": ["a search for a fragment's poses with the learned potential PET-MAD (125 atoms): 930 s on 16 vCPUs (AMD EPYC).", "a search for a step's saddles with the learned potential PET-MAD (125 atoms): 2,560 s on 16 vCPUs (AMD EPYC).", "rev-vdW-DF2 search for a saddle and its ends in our DFT code, with the learned potential PET-MAD choosing the steps, 2 runs (125 atoms): 434 to 1,060 s each on 16 vCPUs (AMD EPYC).", "rev-vdW-DF2 relaxation of a slab in our DFT code (96 atoms): 48 s on 16 vCPUs (AMD EPYC).", "rev-vdW-DF2 single point on a slab in our DFT code, with a search for lower electronic states, 3 runs (96 to 125 atoms): 40 to 1,558 s each on 16 vCPUs (AMD EPYC, Intel Xeon).", "r²SCAN+rVV10 single point on a slab in our DFT code, with a search for lower electronic states, 2 runs (96 to 125 atoms): 135 to 279 s each on 16 vCPUs (AMD EPYC).", "optB88-vdW single point on a slab in our DFT code, with a search for lower electronic states, 2 runs (96 to 125 atoms): 49 to 80 s each on 16 vCPUs (AMD EPYC, Intel Xeon).", "RPBE single point on a slab in our DFT code, with a search for lower electronic states, 2 runs (96 to 125 atoms): 27 to 38 s each on 16 vCPUs (AMD EPYC).", "searches for saddles and their ends with a learned potential, and not DFT (125 atoms): 41 s on one shared H100.", "rev-vdW-DF2 force constants of an adsorbate by finite differences in our DFT code, 5 runs (125 atoms): 581 to 2,428 s each on 16 vCPUs (AMD EPYC, Intel Xeon)."]}